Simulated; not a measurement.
{"material": "amorphous Ge₄₄Se₃₅Te₂₁", "family": "infrared chalcogenide glasses", "design": {"base": "Ge", "second": "Te", "second_percent": 21, "third": "Se", "third_percent": 35, "fourth": null, "fourth_percent": 0}, "nominal_atomic_percent": {"Ge": 44.0, "Se": 35.0, "Te": 21.0}, "method": "One cell of this glass, which learned potentials quenched from the melt and DFT then relaxed. One cell's values scatter about the glass's. The melts were cooled under a load, which was chosen to bring six trial glasses near their measured densities. So fast a quench leaves more disorder than a real glass has, and the composition may really crystallise or unmix. VASP then calculated the cells in r²SCAN+rVV10 at one k-point, without spin. A cell counts as relaxed if no force is over 0.15 eV/Å. A learned potential proposes how the ions follow a strain or a field, and directions in which it slides are pinned. That can leave one cell's modulus a fifth too high. The moduli are Voigt's averages, an upper bound. Neighbours are counted within 0.4 Å of the sum of their covalent radii but not across four-membered rings, and their means are over the atoms. The mean bond length averages each kind of bond's median. The formation energy is from the elements' crystals and molecules, whose runs had their own cutoff and k-meshes, with no correction. The electrons' responses are plain r²SCAN's. The spectrum is of independent electrons on a finer mesh, with the empty bands raised by HSE06's shift. Tauc's line is fitted where α is 100,000 to 400,000 per cm. The index is at 1550 nm, from that spectrum alone. The index leaves out the defects' absorption, below the Tauc gap or under 0.25 eV in r²SCAN. A nearly gapless cell's index can be a fifth from the others'.", "check_against_measurements": {"summary": "Against measurements on chalcogenide films and glasses, this method's mean error, and its root-mean-square error in a change, were: density 3% low and 4% (32 cases, and 1 with no value); Young's modulus 14% low and 20% (32 cases); index 7% high and 11% (18 cases); dielectric constant κ 4% high and 24% (8 cases, and 2 with no value); Tauc gap 22% low and 29% (27 cases). Over amorphous materials of all sorts, they were 1% high and 2% for 50 bond lengths, and 1% high and 13% for 53 coordination numbers. Between like materials the Tauc gap did no better than predicting no change. There were too few cases to judge dielectric constant κ. No formation energy or thermal conductivity was compared.", "properties": {"density": {"bar": "met", "least_change_taken_as_resolved": "10%"}, "Young's modulus": {"bar": "missed, with an error in a change of 20%, against a bar of 13% and 44% for predicting no change", "least_change_taken_as_resolved": "22%"}, "refractive index": {"bar": "missed, with an error in a change of 11%, against a bar of 3.5% and 22% for predicting no change", "least_change_taken_as_resolved": "13%"}, "mean bond length": {"bar": "missed, with an error in a change of 2.7% among films, against a bar of 2% and 22% for predicting no change", "least_change_taken_as_resolved": "4%"}, "mean coordination number": {"bar": "missed, with an error in a change of 13% (15% among films), against a bar of 10% and 69% for predicting no change", "least_change_taken_as_resolved": "17%"}}, "failed": {"Tauc gap, between like materials": "an error in a change of 29%, against a bar of 9% and 24% for predicting no change"}}, "atoms_in_the_cell": {"Ge": 44, "Se": 35, "Te": 21}, "density_g_per_cm3": 5.044, "youngs_modulus_gpa": 26.664, "mean_coordination": 2.84, "mean_bond_length_angstrom": 2.546, "formation_energy_ev_per_atom": -0.08, "static_dielectric_constant": 21.29, "refractive_index": 3.777, "tauc_gap_ev": 0.814, "bulk_modulus_gpa": 20.72, "shear_modulus_gpa": 10.371, "electronic_dielectric_constant": 11.723, "hse06_gap_between_levels_at_gamma_ev": 0.968, "failures": [], "structure_from_the_learned_potential": {"cubic_cell_side_angstrom": 14.178, "positions_angstrom": {"Ge": [[5.082, 2.986, 7.21], [11.239, 3.968, 8.268], [13.235, 12.128, 10.035], [5.909, 9.463, 2.092], [5.618, 3.403, 10.593], [13.991, 1.754, 9.414], [5.932, 8.354, 11.827], [6.837, 3.186, 3.148], [11.407, 1.047, 2.258], [2.993, 13.235, 5.621], [9.59, 7.187, 6.983], [11.601, 7.787, 1.856], [1.782, 2.547, 5.582], [9.338, 13.351, 13.983], [7.859, 4.466, 5.144], [5.722, 10.681, 7.788], [8.777, 2.763, 13.787], [8.502, 6.077, 0.988], [8.314, 11.068, 11.143], [0.205, 13.379, 3.585], [7.846, 7.819, 2.688], [1.276, 6.831, 0.077], [6.79, 13.126, 5.485], [6.035, 11.617, 13.872], [10.053, 8.464, 11.715], [2.732, 1.458, 13.67], [5.094, 5.742, 9.739], [12.519, 9.346, 12.186], [0.242, 5.485, 1.834], [7.08, 0.193, 10.211], [8.965, 6.143, 11.243], [1.39, 9.257, 0.523], [12.552, 2.776, 3.798], [12.763, 8.198, 7.897], [10.15, 14.175, 5.22], [2.318, 10.293, 2.609], [1.265, 5.409, 9.012], [13.895, 4.007, 12.245], [3.577, 4.427, 1.83], [9.996, 11.715, 7.335], [13.508, 13.407, 6.237], [2.314, 9.35, 8.487], [5.948, 0.576, 12.497], [0.707, 12.545, 12.896]], "Se": [[7.33, 3.693, 7.368], [13.448, 9.696, 9.713], [4.117, 13.396, 13.239], [3.743, 7.212, 10.975], [10.87, 1.271, 14.061], [12.796, 6.373, 3.336], [9.015, 3.964, 1.992], [12.334, 11.936, 12.243], [9.174, 0.64, 3.198], [11.339, 8.9, 6.188], [1.499, 0.511, 7.073], [4.966, 12.936, 7.298], [1.683, 10.266, 12.596], [3.812, 2.065, 1.67], [6.654, 11.704, 2.089], [9.557, 9.809, 9.628], [1.183, 13.001, 10.428], [4.925, 2.78, 12.838], [7.357, 0.722, 0.307], [3.259, 5.575, 13.908], [4.502, 1.796, 9.204], [8.607, 14.112, 7.035], [12.017, 13.425, 8.548], [9.135, 13.323, 11.375], [11.047, 12.023, 5.058], [9.859, 9.135, 2.808], [8.603, 9.887, 13.159], [4.764, 9.458, 14.141], [4.415, 8.834, 7.237], [4.121, 9.141, 3.665], [11.926, 1.447, 5.888], [0.642, 1.701, 3.47], [12.623, 13.203, 1.916], [1.971, 5.199, 3.425], [5.562, 5.295, 2.74]], "Te": [[8.136, 2.679, 10.604], [0.944, 7.469, 7.009], [13.985, 3.224, 0.575], [14.043, 6.665, 12.078], [13.829, 3.844, 7.439], [11.924, 2.886, 11.023], [1.751, 3.067, 10.94], [10.417, 4.961, 5.616], [2.467, 12.84, 2.171], [3.702, 5.254, 7.512], [6.924, 5.892, 13.131], [7.234, 7.097, 5.174], [13.012, 9.827, 1.02], [4.499, 1.813, 5.017], [7.23, 7.188, 9.382], [5.773, 11.116, 10.455], [0.233, 10.059, 4.197], [10.843, 6.361, 14.01], [11.493, 6.442, 9.386], [1.29, 11.153, 6.571], [7.64, 10.533, 6.037]]}}, "structure_relaxed_by_dft": {"cubic_cell_side_angstrom": 14.169, "positions_angstrom": {"Ge": [[5.049, 2.929, 7.221], [11.216, 3.98, 8.118], [13.242, 12.069, 10.031], [5.891, 9.371, 2.127], [5.633, 3.397, 10.579], [13.995, 1.783, 9.331], [5.898, 8.332, 11.803], [6.821, 3.116, 3.183], [11.481, 1.096, 2.263], [2.924, 13.225, 5.579], [9.51, 7.32, 7.007], [11.576, 7.85, 1.922], [1.827, 2.547, 5.679], [9.429, 13.342, 13.976], [7.75, 4.5, 5.174], [5.806, 10.699, 7.694], [8.701, 2.749, 13.843], [8.471, 6.035, 1.086], [8.389, 11.108, 11.112], [0.32, 13.379, 3.636], [7.814, 7.784, 2.749], [1.194, 6.834, 0.053], [6.673, 13.266, 5.387], [6.047, 11.508, 13.838], [10.053, 8.434, 11.73], [2.755, 1.422, 13.591], [5.067, 5.726, 9.698], [12.499, 9.308, 12.28], [0.193, 5.49, 1.828], [7.135, 0.206, 10.142], [8.964, 6.071, 11.341], [1.315, 9.25, 0.566], [12.567, 2.818, 3.88], [12.797, 8.258, 7.955], [10.077, 0.011, 5.196], [2.316, 10.24, 2.643], [1.251, 5.438, 9.049], [13.855, 3.983, 12.231], [3.514, 4.376, 1.792], [10.141, 11.358, 7.093], [13.434, 13.412, 6.285], [2.401, 9.354, 8.546], [5.941, 0.505, 12.423], [0.771, 12.588, 12.848]], "Se": [[7.226, 3.812, 7.429], [13.56, 9.652, 9.782], [4.062, 13.375, 13.197], [3.718, 7.233, 10.919], [10.853, 1.337, 14.053], [12.808, 6.445, 3.387], [9.064, 3.948, 2.07], [12.364, 11.948, 12.247], [9.232, 0.592, 3.097], [11.404, 9.076, 6.223], [1.534, 0.531, 7.122], [4.925, 12.921, 7.259], [1.706, 10.268, 12.643], [3.72, 2.012, 1.646], [6.641, 11.613, 2.08], [9.642, 9.829, 9.623], [1.23, 12.923, 10.358], [4.973, 2.75, 12.82], [7.341, 0.611, 0.255], [3.175, 5.536, 13.877], [4.552, 1.704, 9.212], [8.462, 0.046, 6.911], [11.938, 13.257, 8.535], [9.195, 13.369, 11.348], [11.099, 12.079, 4.885], [9.822, 9.107, 2.948], [8.62, 9.959, 13.179], [4.734, 9.392, 0.014], [4.454, 8.849, 7.225], [4.107, 9.033, 3.691], [11.839, 1.469, 5.93], [0.663, 1.763, 3.577], [12.84, 13.369, 1.814], [1.946, 5.216, 3.397], [5.527, 5.215, 2.722]], "Te": [[8.158, 2.666, 10.628], [0.995, 7.507, 7.038], [13.925, 3.212, 0.586], [13.92, 6.641, 12.038], [13.862, 3.929, 7.34], [11.931, 2.826, 10.947], [1.726, 3.056, 10.884], [10.318, 5.101, 5.599], [2.538, 12.764, 2.126], [3.638, 5.188, 7.483], [6.904, 5.913, 13.182], [7.054, 7.079, 5.2], [12.909, 9.915, 1.068], [4.555, 1.73, 5.031], [7.264, 7.132, 9.42], [5.853, 11.133, 10.404], [0.265, 10.024, 4.265], [10.795, 6.418, 14.087], [11.453, 6.459, 9.314], [1.296, 11.156, 6.635], [7.598, 10.588, 5.802]]}}, "run_times": ["melt and quench on a learned NEP in LAMMPS, and an anneal on PET-MAD-S 1.6, 6 runs (100 atoms): 1,076 to 1,292 s each on 4 vCPUs (AMD EPYC).", "r²SCAN+rVV10 relaxation in VASP, 6 runs (100 atoms): 594 to 1,185 s each on 16 vCPUs (AMD EPYC, Intel Xeon).", "r²SCAN response to a field in VASP, with no result, 2 runs: 89 to 97 s each on 16 vCPUs (AMD EPYC).", "r²SCAN+rVV10 elastic constants in VASP, 6 runs (100 atoms): 778 to 1,720 s each on 16 vCPUs (AMD EPYC, Intel Xeon).", "HSE06 levels in VASP, 4 runs (100 atoms): 203 to 407 s each on 16 vCPUs (AMD EPYC, Intel Xeon).", "r²SCAN optical spectrum in VASP, 4 runs (100 atoms): 381 to 871 s each on 16 vCPUs (AMD EPYC, Intel Xeon).", "r²SCAN response to a field in VASP, 2 runs (100 atoms): 2,502 to 3,904 s each on 16 vCPUs (AMD EPYC, Intel Xeon).", "r²SCAN+rVV10 force constants in VASP, 2 runs (100 atoms): 548 to 693 s each on 16 vCPUs (AMD EPYC)."]}